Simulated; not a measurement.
{"material": "amorphous Ni₅₀Al₂₉B₁₂Si₉", "nominal_atomic_percent": {"Al": 29.0, "B": 12.0, "Ni": 50.0, "Si": 9.0}, "how_its_cells_were_made": "The learned potential PET-MAD-S 1.6 cooled 6 melts of about 100 atoms (starting temperature 2300 to 2900 K) at 64 to 80 K/ps, with its pressure corrected to DFT's, to 45% of their starting temperature, and then to 300 K in a few ps. VASP, in r²SCAN at one k-point, without spin, then relaxed each glass's atoms and volume at 0 K. So fast a quench leaves more disorder than a real glass has, and the composition may really crystallise or unmix.", "cell": "Number 4 of 6. One cell's values scatter about the glass's.", "atoms_in_the_cell": {"Al": 30, "B": 12, "Ni": 51, "Si": 9}, "structure": {"method": "A learned potential's quench, relaxed in r²SCAN by VASP.", "cubic_cell_side_angstrom": 10.474, "positions_angstrom": {"Al": [[7.57, 9.18, 10.07], [4.1, 4.38, 3.29], [5.06, 10.44, 6.55], [8.98, 5.01, 4.29], [9.39, 2.08, 1.49], [4.72, 7.74, 5.68], [1.31, 5.37, 3.58], [4.94, 6.86, 1.45], [6.75, 3.41, 3.71], [1.53, 9.03, 0.06], [3.77, 10.26, 4.33], [4.32, 1.86, 8.72], [4.07, 8.52, 8.26], [1.32, 5.77, 6.39], [9.43, 6.24, 10.32], [7.04, 4.37, 6.28], [4.14, 9.5, 1.49], [2.2, 7.74, 4.61], [2.76, 5.09, 1.01], [0.22, 4.4, 1.39], [7.36, 1.54, 9.8], [5.9, 6.64, 9.0], [8.52, 2.91, 7.87], [8.6, 9.36, 3.51], [10.29, 1.42, 9.26], [0.43, 3.05, 6.26], [9.87, 9.02, 8.59], [6.98, 4.27, 10.28], [4.47, 2.96, 0.78], [6.96, 8.81, 7.23]], "B": [[3.74, 2.25, 4.26], [4.15, 10.17, 9.71], [1.74, 1.34, 1.96], [0.4, 8.09, 6.48], [2.66, 7.73, 1.82], [9.86, 10.3, 0.46], [10.13, 4.72, 8.51], [4.9, 5.37, 6.37], [0.81, 0.69, 0.63], [5.98, 7.61, 3.72], [0.87, 3.7, 9.1], [1.02, 9.57, 7.05]], "Ni": [[6.92, 2.42, 1.45], [2.3, 3.55, 4.96], [10.24, 0.76, 6.98], [8.07, 5.42, 8.47], [6.4, 6.57, 6.82], [8.07, 1.4, 3.55], [5.61, 1.39, 4.63], [3.34, 5.74, 5.16], [10.3, 7.11, 4.83], [7.21, 6.78, 0.47], [8.39, 4.27, 2.01], [9.04, 9.17, 6.04], [3.16, 7.23, 10.26], [5.88, 10.39, 8.7], [8.61, 2.74, 5.5], [9.42, 8.47, 0.95], [4.75, 5.14, 10.28], [1.68, 8.01, 8.2], [10.45, 0.08, 2.49], [0.74, 9.58, 4.89], [4.11, 7.99, 3.33], [1.06, 6.75, 1.0], [9.29, 3.57, 10.04], [5.84, 5.72, 4.43], [8.07, 0.11, 1.4], [5.34, 8.57, 10.24], [3.7, 1.82, 6.28], [6.38, 2.0, 7.16], [5.93, 4.73, 1.9], [3.57, 6.15, 7.78], [2.4, 10.36, 8.48], [3.84, 1.33, 2.49], [10.38, 3.15, 3.6], [9.51, 4.84, 6.58], [1.32, 2.62, 0.23], [8.22, 0.2, 8.04], [1.86, 2.23, 8.02], [6.49, 8.69, 2.11], [9.6, 6.38, 2.44], [10.23, 6.67, 7.98], [2.19, 9.62, 2.68], [2.19, 3.29, 2.49], [2.92, 9.24, 6.33], [1.81, 1.34, 3.96], [6.24, 9.47, 4.53], [5.42, 4.3, 8.05], [2.8, 0.69, 0.27], [5.39, 0.72, 0.47], [7.75, 7.44, 4.57], [4.91, 3.63, 5.39], [2.93, 3.97, 9.3]], "Si": [[8.57, 6.93, 6.57], [10.04, 1.08, 4.61], [7.33, 6.32, 2.65], [6.13, 0.51, 2.62], [3.28, 3.97, 7.05], [1.84, 0.78, 6.2], [1.55, 5.89, 9.26], [7.61, 0.59, 5.75], [0.44, 8.18, 2.73]]}}, "density": {"method": "The volume that VASP's r²SCAN gave after the learned potential's quench.", "known_error": "Against 31 measured amorphous metals it was 3% high on average, and its root-mean-square error in a change was 9%.", "g_per_cm3": 6.05}, "resistivity": {"method": "Calculated by the Kubo–Greenwood formula, in r²SCAN without spin, by our plane-wave PAW DFT code, at 500 eV on a shifted 3×3×3 mesh. The formula's delta function is broadened to a half-width of 0.1 eV at 1/e of its height. The conductivity is averaged over the axes. The structure is VASP's relaxed one, with no thermal motion, so the temperature enters only by the Fermi function. Spin–orbit coupling, localisation beyond the cell, and a real sample's impurities, voids and surfaces are left out.", "known_error": "It narrowly missed our bar on 93 measured amorphous metals with under 40% of Mn, Fe and Co. It was about 10% low on average, and the root-mean-square error of the logarithm was 26% (32% among films), against 53% for one constant. By a split made afterwards, the 71 that are based on transition metals give 21% against 28%, with 83% of clearly different pairs in the right order, where our bar is 85%. All ten that measure over 300 µΩ cm came out at 0.4 to 0.7 of that. Only one of the 93 held nitrogen, and none was a boride or phosphide of an early transition metal.", "at_300_k_microohm_cm": 162.0, "at_other_broadenings_microohm_cm": {"0.05 eV": 176.0, "0.2 eV": 170.0, "0.4 eV": 169.0}, "notes_on_the_results": {"cautions": ["Among the checked alloys that were calculated at 100 to 200 µΩ cm, one constant did as well as this method (22%), so a small difference from another such alloy may not be real."]}}, "density_of_states": {"method": "Our sums over the same levels, in r²SCAN without spin, by our plane-wave PAW DFT code, each broadened by exp(−x²/s²) with s = 0.15 eV, and counting both spins.", "known_error": "It wasn't checked against measurements. A measured Sommerfeld coefficient is larger than the bare one, by the electrons' coupling to vibrations and spins.", "at_the_fermi_level_per_ev_and_atom": 0.33}, "run_times": ["r²SCAN ground state and Kubo–Greenwood sums in our DFT code (102 atoms): 157 s on 16 vCPUs (AMD EPYC)."]}